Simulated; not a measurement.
{"formula": "AgAl2O2(PO4)", "space_group": "C2/c", "property": "electric field gradients and quadrupole couplings", "method": {"name": "r²SCAN", "program": "dft", "known_error": "In our tests on 74 crystals, 83 quadrupole couplings of various elements lay typically 10% from the measured ones, and within 25% four times in five, though small ones can be far off."}, "notes": ["The gradients are for atoms at rest. Vzz is the tensor's principal value of largest size. A coupling is the size of eQVzz/h, for the isotope's tabulated quadrupole moment Q (Stone, IAEA, INDC(NDS)-0833, 2021). A site's number counts its element's sites in the structure's order.", "The remaining notes are on the crystal's structure and ground state.", "r²SCAN puts Cu's and Ag's filled d levels too high, so such a compound's gap is typically 0.8 to 1.5 eV too narrow, and can close."], "caution": "Some of these results are doubtful; see the notes after them.", "structure": {"cell": {"a": 8.446, "b": 10.859, "c": 5.694, "beta": 113.92}, "sites": [["Ag", "4e", 0, 0.1016, 0.25], ["Al", "8f", 0.1278, 0.4224, 0.1531], ["P", "4e", 0, 0.8032, 0.25], ["O", "8f", 0.0831, 0.2733, 0.9942], ["O", "8f", 0.1242, 0.4486, 0.4607], ["O", "8f", 0.1344, 0.1106, 0.7147]], "relaxed_in": "r²SCAN", "starting_structure": "a calculated one from the Alexandria database"}, "values": {"sites": {"Ag": {"Vzz_1e21_V_per_m2": -6.39, "asymmetry": 0.86}, "Al": {"Vzz_1e21_V_per_m2": -1.79, "asymmetry": 0.54, "Vzz_axis": "at 44° to its shortest bond (to O)", "isotope": "27Al", "quadrupole_coupling_size_MHz": 6.34, "highest_NQR_line_MHz": 1.81}, "P": {"Vzz_1e21_V_per_m2": 0.082, "asymmetry": 0.79}, "O1": {"Vzz_1e21_V_per_m2": 10.6, "asymmetry": 0.46, "isotope": "17O", "quadrupole_coupling_size_MHz": 6.53, "highest_NQR_line_MHz": 1.89}, "O2": {"Vzz_1e21_V_per_m2": 3.52, "asymmetry": 0.86, "isotope": "17O", "quadrupole_coupling_size_MHz": 2.18, "highest_NQR_line_MHz": 0.59}, "O3": {"Vzz_1e21_V_per_m2": 9.32, "asymmetry": 0.3, "isotope": "17O", "quadrupole_coupling_size_MHz": 5.77, "highest_NQR_line_MHz": 1.7}}}, "ground_state": {"method": "r²SCAN", "program": "dft", "energy_above_hull_meV_per_atom": 78, "magnetic_order": "none"}, "notes_on_the_results": {"notes": ["By Löwdin's projections, Al's p orbital along the axis of Vzz holds 0.39 electrons, and the two across it 0.41 each on average. These counts move charge from anions to cations, so they compare only between sites with like neighbours, and to about 0.03 electron. In our tests an imbalance of under 0.2 electron followed the gradient poorly.", "Where the asymmetry is near 1, Vzz's sign and axis say little."]}, "run_times": {"this_property": ["r²SCAN single point with electric field gradients (20 atoms, 175 k-points): 7 s on 16 vCPUs (AMD EPYC).", "r²SCAN single point (20 atoms, 175 k-points): 10 s on 16 vCPUs (AMD EPYC).", "Together these used 4.5 vCPU-minutes."]}}